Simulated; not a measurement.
{"formula": "KCaBO3", "space_group": "C2/m", "property": "electric field gradients and quadrupole couplings", "method": {"name": "r²SCAN", "program": "dft", "known_error": "In our tests on 74 crystals, 83 quadrupole couplings of various elements lay typically 10% from the measured ones, and within 25% four times in five, though small ones can be far off."}, "notes": ["The gradients are for atoms at rest. Vzz is the tensor's principal value of largest size. A coupling is the size of eQVzz/h, for the isotope's tabulated quadrupole moment Q (Stone, IAEA, INDC(NDS)-0833, 2021). A site's number counts its element's sites in the structure's order.", "The remaining notes are on the crystal's structure and ground state.", "The gap in r²SCAN is typically 20 to 30% too narrow, by our tests."], "caution": "Some of these results are doubtful; see the notes after them.", "structure": {"cell": {"a": 11.288, "b": 5.382, "c": 5.914, "beta": 102.81}, "sites": [["K", "2a", 0, 0, 0], ["K", "2c", 0, 0, 0.5], ["Ca", "4i", 0.2817, 0, 0.2729], ["B", "4i", 0.3164, 0, 0.7471], ["O", "4i", 0.2203, 0, 0.8594], ["O", "8j", 0.1384, 0.2814, 0.3208]], "relaxed_in": "r²SCAN", "starting_structure": "a guess, made by putting other elements into a structure that a learned potential had relaxed, and scaling its cell"}, "values": {"sites": {"K1": {"Vzz_1e21_V_per_m2": -3.46, "asymmetry": 0.94, "isotope": "39K", "quadrupole_coupling_size_MHz": 5.05, "highest_NQR_line_MHz": 2.87}, "K2": {"Vzz_1e21_V_per_m2": 5.21, "asymmetry": 0.9, "isotope": "39K", "quadrupole_coupling_size_MHz": 7.6, "highest_NQR_line_MHz": 4.29}, "Ca": {"Vzz_1e21_V_per_m2": 2.7, "asymmetry": 0.1, "isotope": "43Ca", "quadrupole_coupling_size_MHz": 2.66, "highest_NQR_line_MHz": 0.569}, "B": {"Vzz_1e21_V_per_m2": 2.65, "asymmetry": 0.02, "Vzz_axis": "at 88° to its shortest bond (to O)", "isotope": "11B", "quadrupole_coupling_size_MHz": 2.6, "highest_NQR_line_MHz": 1.3}, "O1": {"Vzz_1e21_V_per_m2": -5.19, "asymmetry": 0.86, "isotope": "17O", "quadrupole_coupling_size_MHz": 3.21, "highest_NQR_line_MHz": 0.87}, "O2": {"Vzz_1e21_V_per_m2": -5.4, "asymmetry": 0.55, "isotope": "17O", "quadrupole_coupling_size_MHz": 3.34, "highest_NQR_line_MHz": 0.952}}}, "ground_state": {"method": "r²SCAN", "program": "dft", "energy_above_hull_meV_per_atom": 155, "magnetic_order": "none"}, "notes_on_the_results": {"notes": ["By Löwdin's projections, B's p orbital along the axis of Vzz holds 0.59 electrons, and the two across it 0.65 each on average. These counts move charge from anions to cations, so they compare only between sites with like neighbours, and to about 0.03 electron. In our tests an imbalance of under 0.2 electron followed the gradient poorly.", "Where the asymmetry is near 1, Vzz's sign and axis say little.", "The remaining notes are on the crystal's structure and ground state.", "The crystal's relaxation moved far from the starting structure.", "The crystal lies 155 meV per atom above another structure of this formula, one from Alexandria in space group P6_3/mmc."]}, "run_times": {"this_property": ["r²SCAN single point with electric field gradients (12 atoms, 288 k-points): 8 s on 16 vCPUs (Intel Xeon).", "r²SCAN single point (12 atoms, 288 k-points): 16 s on 16 vCPUs (Intel Xeon).", "Together these used 6.4 vCPU-minutes."]}}